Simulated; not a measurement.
{"formula": "Na4CoO3", "space_group": "Cc", "property": "altermagnetism and spin splitting", "method": {"name": "r²SCAN+U (U = 2.3 eV on Co)", "program": "dft", "known_error": "Its classing of a given order agreed with a second analysis for all 137 antiferromagnets in our tests, so it is as sure as the calculated order and structure."}, "notes": ["In the calculated order, spins are opposed in all of the Co–Co pairs at 4.38 Å and in none at 5.47 Å. The real crystal's pattern can be another.", "The remaining notes are on the crystal's structure and ground state.", "In our tests on oxides, the gap in r²SCAN with a U missed measured ones by 0.5 eV on average, and was about as often too wide as too narrow.", "r²SCAN+U can choose the wrong magnetic order, or give one to a crystal that really has none."], "caution": "Some of these results are doubtful; see the notes after them.", "values": {"is_altermagnet": false, "largest_spin_moment_within_a_sphere_μB": 2.38, "best_other_order_less_best_altermagnet_meV_per_magnetic_atom": -0.4}, "structure": {"cell": {"a": 10.946, "b": 5.72, "c": 8.093, "beta": 113.68}, "sites": [["Na", "4a", 0, 0.158, 0], ["Na", "4a", 0.1002, 0.2877, 0.7187], ["Na", "4a", 0.1764, 0.1646, 0.4034], ["Na", "4a", 0.4035, 0.1555, 0.8143], ["Co", "4a", 0.2726, 0.3536, 0.1199], ["O", "4a", 0.1048, 0.4946, 0.9773], ["O", "4a", 0.2226, 0.0508, 0.1622], ["O", "4a", 0.4365, 0.4916, 0.2094]], "relaxed_in": "r²SCAN+U (U = 2.3 eV on Co)", "starting_structure": "a measured one from the Crystallography Open Database"}, "ground_state": {"method": "r²SCAN+U", "program": "dft", "energy_above_hull_meV_per_atom": 0, "magnetic_order": "antiferromagnetic"}, "notes_on_the_results": {"notes": ["It isn't an altermagnet, since a translation takes one spin's atoms to the other's, which makes the two spins' bands the same at every k-point. Of the orders that were searched, the best altermagnet lies within 0.5 meV per Co of it, which is too close to rank. That compares the best order of each sort on the structure and k-points of the search's rougher runs, and so leaves out what each gains by relaxing.", "The remaining notes are on the crystal's structure and ground state.", "The crystal's relaxation moved far from the starting structure."]}}